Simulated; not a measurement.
{"formula": "KCu2MoCl8", "space_group": "P-1", "property": "refractive index and optical absorption", "method": {"name": "r²SCAN+U+rVV10 by independent particles, moved to HSE06's gap, without excitons, local fields, phonons or spin–orbit coupling", "program": "dft", "known_error": "We have no test on magnets, and in our tests on 54 other crystals with direct gaps over 1.2 eV, it missed the refractive index measured below the gap by 3% on average."}, "notes": ["The onsets share the error of HSE06's gap. In our tests on 44 magnetic insulators of 3d metals, HSE06 missed the measured gap, mostly an edge of absorption, by 0.7 eV on average, and was usually too wide.", "Coordinates of k are in the reciprocal axes of the conventional cell.", "The remaining notes are on the crystal's structure and ground state.", "r²SCAN binds monovalent Cu in halides too weakly against divalent Cu and the metal, by 0.3 to 0.5 eV for each Cu atom in our tests against measurement. So it makes the real CuCl, CuBr and CuI unstable, and halides with less Cu too stable.", "r²SCAN+U+rVV10 can choose the wrong magnetic order, or give one to a crystal that really has none."], "caution": "Some of these results are doubtful; see the notes after them.", "values": {"refractive_index_at_long_wavelengths": 2.38, "electronic_permittivity": 5.68, "refractive_index_at_589_nm": 1.81, "refractive_index_at_589_nm_by_polarisation": {"at 34° from c": 1.66, "at 23° from a": 1.78, "at 27° from b": 2.0}, "birefringence_at_long_wavelengths": 0.459, "birefringence_at_589_nm": 0.339, "abbe_number": null, "onset_of_direct_absorption_at_1_per_μm_eV": 0.69, "onset_above_band_gap_eV": 0.01, "onset_of_direct_absorption_at_10_per_μm_eV": 1.01, "direct_absorption_at_589_nm_per_μm": 3.1, "efficiency_of_an_ideal_solar_cell_0.5_μm_thick_by_direct_absorption_percent": 22.6}, "structure": {"cell": {"a": 5.982, "b": 6.448, "c": 8.268, "alpha": 71.24, "beta": 80.2, "gamma": 82.89}, "sites": [["K", "1a", 0, 0, 0], ["Cu", "2i", 0.4686, 0.5261, 0.8169], ["Mo", "1g", 0, 0.5, 0.5], ["Cl", "2i", 0.0846, 0.507, 0.7794], ["Cl", "2i", 0.1518, 0.8424, 0.3645], ["Cl", "2i", 0.365, 0.3094, 0.4532], ["Cl", "2i", 0.5017, 0.7723, 0.9553]], "relaxed_in": "r²SCAN+U+rVV10 (U = 2.7 eV on Mo)", "starting_structure": "a calculated one from the Alexandria database"}, "ground_state": {"method": "r²SCAN+U+rVV10", "program": "dft", "energy_above_hull_meV_per_atom": 88, "magnetic_order": "ferrimagnetic"}, "notes_on_the_results": {"notes": ["Every transition is moved up by 0.46 eV, which makes the least direct gap 0.69 eV, as in HSE06. That is also its band gap, to within 0.02 eV.", "The transition across r²SCAN+U+rVV10's least direct gap, at the zone-boundary point k = (0, 0.5, 0), is weak: its Kane energy 2|p|²/m is 0.07 eV, as a mean over polarisations. No transition at that point up to 3.0 eV higher has a mean Kane energy of 1 eV.", "Some polarisation reaches 1 per μm at 0.69 eV, and at 0.78 eV all of them do, a spread of 0.09 eV. The first polarisation lies at 38° from c and the last at 20° from a, 76° apart.", "Up to 8 eV, the mean ε₂, smoothed by 0.1 eV, has peaks of 4.3 at 1.0 eV, 1.8 at 4.4 eV and 2.6 at 7.5 eV.", "Light of 589 nm lies above the direct gap, so the index there is the real part of a complex one, which we haven't tested and which can change fast with the wavelength. The mean index rises by 0.2046 from 656 to 486 nm, for an Abbe number of 4.0, which doesn't count, since the crystal absorbs at or near those wavelengths.", "Sunlight (AM1.5G) offers 61.0 mA/cm² above the band gap of 0.68 eV, of which a film 500 nm thick on a mirror, with no reflection at its front, absorbs 60.0. With only the radiative loss of a perfect absorber with that gap, a film's efficiency would be 22.6%. That is as uncertain as the absorption near the edge.", "The shift exceeds the gap that it corrects, so the strength of the absorption near the edge is uncertain. Where that absorption is strong, the index is uncertain too, even at long wavelengths. In a magnet one shift for all transitions is crude, and those within an ion's own shell, which colour many such crystals, are missing.", "The remaining notes are on the crystal's structure and ground state.", "The gap in r²SCAN+U+rVV10 may be too narrow, but a U on Mo or W can also open a gap in a crystal that is really a metal."]}, "run_times": {"this_property": ["HSE06 single point with band energies, 3 runs (12 atoms, 32 k-points, spin-polarised): from 41 s to 77 s (both of those: bands at 6 k-points) on 16 vCPUs, summing to 3.1 min.", "PBEsol+U single point, 5 runs (12 atoms, 12 k-points, spin-polarised): 9 to 14 s each on 4 vCPUs (Intel Xeon), summing to 54 s.", "PBEsol+U search for the lowest filling of the orbitals (12 atoms, 12 k-points, spin-polarised, light settings): 43 s on 4 vCPUs (Intel Xeon).", "r²SCAN+U+rVV10 single point with independent-particle optics (12 atoms, 144 k-points, 119 bands, k·p interpolation between the k-points, spin-polarised): 1.7 min on 16 vCPUs (AMD EPYC).", "r²SCAN+U+rVV10 single point with independent-particle optics (12 atoms, 144 k-points, 1 k-point for the optics, 21 empty bands, spin-polarised): 96 s on 16 vCPUs (Intel Xeon).", "Together these used 1.8 vCPU-hours."]}}